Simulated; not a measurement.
{"formula": "ZrO2", "space_group": "Fm-3m", "property": "relaxed structure and ground state", "method": {"name": "MS2", "program": "VASP 6.6.1", "in_general": "The crystal is relaxed with density functional theory in VASP, a plane-wave PAW code, using MS2, a meta-GGA functional, with spin. DFT starts from a learned potential's guess (PET-MAD or PET-OMat) where that lies near the starting structure, and from the starting structure too where the guess goes far. A few collinear magnetic orders are tried wherever a moment survives, and the relaxation keeps the starting symmetry unless such an order lowers it. All this is at 0 K, for perfectly ordered crystals, without zero-point energy, spin–orbit coupling, a Hubbard U or long-range dispersion forces. VASP gives the energies, forces and stresses, and our own optimiser moves the atoms and the cell, with the stress corrected for the finite cutoff. In our tests, runs on one structure settled in states up to 0.17 eV per atom apart, and volumes were up to 8% too small.", "caveats": ["Pure ZrO₂ is cubic only when very hot. Cubic crystals measured at room temperature usually hold Y or Ca, with O vacancies. This is the pure oxide."]}, "values": {"volume_Å3_per_atom": 10.95, "density_g_per_cm3": 6.23, "formation_energy_eV_per_atom": -3.512, "band_gap_eV": 3.69, "least_direct_gap_eV": 4.09, "magnetic_order": "none"}, "structure": {"cell": {"a": 5.084}, "sites": [["Zr", "4a", 0, 0, 0], ["O", "8c", 0.25, 0.25, 0.25]], "relaxed_in": "MS2", "starting_structure": "a measured one from the Crystallography Open Database", "before_relaxation": {"space_group": "Fm-3m", "cell": {"a": 5.09}, "sites": [["Zr", "4a", 0, 0, 0], ["O", "8c", 0.25, 0.25, 0.25]]}}, "measured": ["Measured at an unlisted temperature: a = 5.090 Å (Katz, Journal of the American Ceramic Society 54, 531, 1971; COD 1521753). The relaxed volume is 0.3% smaller."], "notes_on_the_results": {"notes": ["Relaxed ZrO₂: space group Fm-3m, 3 atoms in the primitive cell, 10.95 Å³ per atom, 6.23 g/cm³", "Neighbours: Zr has 8 O at 2.20 Å [ZrO₈ cube]. O has 4 Zr at 2.20 Å. The shortest Zr–Zr distance is 3.59 Å.", "Formation energy: −3.512 eV per atom, from hcp Zr (space group P6_3/mmc) and O₂ molecules.", "Magnetism: no moments survive from a start with parallel spins.", "Band gap (MS2): 3.69 eV, indirect, from X to Γ. The least direct gap is 4.09 eV, at X."]}, "run_times": {"this_calculation": ["VASP, MS2 single point, 2 runs (3 atoms): 22 s (9×9×9 k-mesh) and 55 s (5×5×5 k-mesh, spin-polarised, light settings) on 4 vCPUs (AMD EPYC).", "The learned potential PET-OMat, finite-difference Hessian to precondition DFT's relaxation (3 atoms): 9 s on 4 vCPUs (AMD EPYC).", "VASP, MS2 relaxation (3 atoms, 5×5×5 k-mesh, 3 steps): 42 s on 4 vCPUs (AMD EPYC).", "VASP, MS2 single point with band energies (3 atoms, 7×7×7 k-mesh, bands at 78 k-points): 59 s on 4 vCPUs (AMD EPYC).", "Together these used 12 vCPU-minutes."]}}